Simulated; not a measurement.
{"formula": "CsGeI2Br", "space_group": "Cm", "property": "spin–orbit splittings at the band edges", "method": {"name": "r²SCAN with spin–orbit coupling", "program": "dft", "known_error": "In our tests on 11 semiconductors with no atom heavier than tellurium, r²SCAN's split-off energies were typically 5% under the measured ones (in Carrier and Wei, arXiv:cond-mat/0403409), while its gaps are usually too narrow, and its spin splittings have had only one test against measurement (Sakano et al., arXiv:1205.3005)."}, "notes": ["The bands, and so the gap, were made self-consistent with spin–orbit coupling, with no atom moved.", "Coordinates of k are in the reciprocal axes of the conventional cell."], "caution": "The crystal's structure or ground state is in some doubt; see the notes after the results.", "values": {"r²SCAN_gap_without_the_coupling_eV": 0.85, "r²SCAN_gap_with_the_coupling_eV": 0.77, "valence_top_at": "zone-boundary point k = (1, 0, −0.5)", "conduction_bottom_at": "near k = (1, 0.02, −0.5)", "valence_spin_splitting_meV": 0, "valence_spin_splitting_coefficient_α_eV_Å": 0.26, "conduction_spin_splitting_meV": 24, "conduction_spin_splitting_coefficient_α_eV_Å": 0.81}, "structure": {"cell": {"a": 8.446, "b": 8.316, "c": 5.646, "beta": 91.41}, "sites": [["Cs", "2a", 0, 0, 0], ["Ge", "2a", 0.4758, 0, 0.5437], ["I", "4b", 0.2534, 0.2488, 0.4981], ["Br", "2a", 0.4957, 0, 0.9856]], "relaxed_in": "r²SCAN+rVV10", "starting_structure": "a calculated one, made by putting other elements into a structure from the Materials Project or the Crystallography Open Database and relaxing it with the learned potential PET-OMat"}, "ground_state": {"method": "r²SCAN+rVV10", "program": "dft", "energy_above_hull_meV_per_atom": 4, "magnetic_order": "none"}, "notes_on_the_results": {"notes": ["Without the coupling, neither edge is a threefold level that lies clear of the other bands, so no split-off energy is given.", "Spins at the valence edge: the band's two branches lie within 1 meV of each other. Near the zone-boundary point k = (1, 0, −0.5) they part by 2αk, with a linear coefficient α of 0.26 eV Å along [0 1 0], 0.20 roughly along [1 0 3], and next to nothing at right angles to both. The spins circle round the point at right angles to k, in Rashba's pattern. Their component along any one axis makes up at most 64% of their squared length, with each direction of k weighted by its splitting squared. Rashba's pattern makes up 98% of the spins' squared length, with the same weights.", "Spins at the conduction edge: the band's two branches lie 24 meV apart. The edge lies 0.016 Å⁻¹ from the zone-boundary point k = (1, 0, −0.5), where time reversal makes them meet, and 6.1 meV lower than the band there. Near that point they part by 2αk, with a linear coefficient α of 0.81 eV Å along [0 1 0], 0.25 roughly along [3 0 2], and next to nothing at right angles to both. The spins keep mostly to one axis, roughly along [0 0 1]. Their component along it makes up 93% of their squared length, with each direction of k weighted by its splitting squared. Rashba's pattern makes up 66% of the spins' squared length, with the same weights.", "The remaining notes are on the crystal's structure and ground state.", "At its size, the gap in r²SCAN+rVV10 is typically 20 to 40% too narrow, by our tests, and can be under half the real one."]}, "run_times": {"this_property": ["r²SCAN single point, 2 runs (5 atoms): 12 s (48 k-points) and 27 s (200 k-points) on 4 vCPUs (Intel Xeon).", "r²SCAN single point with band energies, 2 runs (5 atoms, 48 k-points): 11 s (bands at 5 k-points) and 24 s (bands at 107 k-points) on 4 vCPUs (Intel Xeon).", "r²SCAN+SOC single point with band energies (5 atoms, 48 k-points, with a search for the band edges over many further k-points): 20 s on 16 vCPUs (AMD EPYC).", "Together these used 10 vCPU-minutes."]}}